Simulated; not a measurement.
{"formula": "MgHgS2", "space_group": "I-42d", "property": "elastic stiffness", "method": {"name": "r²SCAN, from the stresses under strains of about 1% with the atoms relaxed, at 0 K", "program": "dft", "known_error": "In our tests of r²SCAN on semiconductors and insulators without moments, the bulk modulus was typically 6% from the measured one (167 crystals), and the shear modulus 4%, mostly too high (57)."}, "notes": ["The constants are the independent ones, in Voigt's notation, with x along a and y in the plane of a and b.", "The first three moduli are a polycrystal's, as Hill's means of Reuss's and Voigt's bounds, and they give the sound speeds and the Debye temperature. The hydrostatic bulk modulus is a single crystal's, in the limit of zero pressure. The minimum conductivity is Cahill's estimate of what vibrations alone would carry in the same solid fully disordered, at high temperature, and isn't the crystal's.", "An elastically stable crystal can still have unstable vibrations.", "The values leave out spin–orbit coupling.", "The remaining notes are on the crystal's structure and ground state.", "The gap in r²SCAN is typically 20 to 30% too narrow, by our tests."], "structure": {"cell": {"a": 5.772, "c": 11.639}, "sites": [["Mg", "4a", 0, 0, 0], ["Hg", "4b", 0, 0, 0.5], ["S", "8d", 0.2316, 0.25, 0.125]], "relaxed_in": "r²SCAN", "starting_structure": "a calculated one from the Alexandria database"}, "values": {"bulk_modulus_GPa": 58.9, "shear_modulus_GPa": 17.7, "young_modulus_GPa": 48.3, "poisson_ratio": 0.36, "elastically_stable": true, "elastic_constants_GPa": {"C11": 71.0, "C12": 52.1, "C13": 52.5, "C33": 73.7, "C44": 26.4, "C66": 26.3}, "density_g_per_cm3": 4.95, "hydrostatic_bulk_modulus_GPa": 58.9, "bulk_modulus_bounds_GPa": [58.9, 58.9], "shear_modulus_bounds_GPa": [15.7, 19.7], "universal_anisotropy_index": 1.3, "bulk_over_shear_modulus": 3.33, "young_moduli_along_x_y_z_GPa": [27.2, 27.2, 28.9], "linear_compressibilities_along_x_y_z_per_TPa": [5.96, 5.96, 5.08], "longitudinal_sound_speed_km_per_s": 4.08, "transverse_sound_speed_km_per_s": 1.89, "mean_sound_speed_km_per_s": 2.13, "debye_temperature_K": 219, "minimum_lattice_thermal_conductivity_W_per_m_K": 0.52}, "ground_state": {"method": "r²SCAN", "program": "dft", "energy_above_hull_meV_per_atom": 36, "magnetic_order": "none"}, "run_times": {"this_property": ["r²SCAN relaxation in a fixed cell for the elastic constants, 2 runs (8 atoms, 5×5×5 k-mesh, 4 steps): 11 to 13 s each on 16 vCPUs (AMD EPYC).", "r²SCAN relaxation in a fixed cell for the elastic constants, 3 runs (8 atoms, 5×5×5 k-mesh): from 9 s (1 step) to 27 s (4 steps) on 4 vCPUs (AMD EPYC), summing to 62 s.", "Together these used 11 vCPU-minutes."]}}